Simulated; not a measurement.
{"formula": "SrPd2Si", "space_group": "Cmcm", "property": "relaxed structure and formation energy", "method": {"name": "r²SCAN", "program": "dft", "known_error": "On alloys and other crystals with few anions or none in our tests, it missed measured formation enthalpies by 0.05 eV per atom and volumes by 1.5% on average. Its competing phases and elements may have used any of our builds. Put on one zero, their energies agreed within 0.13 meV per atom in nine of ten, but about one magnetic run in fifty ended in another state."}, "notes": ["A learned potential took the relaxation's first steps, and DFT finished it. No distortion of lower symmetry was looked for, except any that an order of spins or orbitals brings, so the crystal may be unstable against one.", "The hull is built from a list of measured and predicted phases of these elements, in the same method. Most of those were relaxed by a learned potential and then loosely by DFT, which in a few left the potential's cell as it was.", "In our tests the cohesive energies of 22 transition metals missed by 0.4 eV per atom on average, and a compound carries its elements' errors in proportion.", "The states at the Fermi level are averaged over about 0.1 eV.", "A label such as Pd1 counts that element's sites, in the structure's order.", "The formation energy is relative to fcc Sr (ferromagnetic in r²SCAN, unlike the real metal; the moments lower that metal by about 8 meV per Sr atom), fcc Pd (ferromagnetic in r²SCAN, unlike the real metal; the moments lower that metal by about 10 meV per Pd atom) and diamond Si."], "caution": "Some of these results are doubtful; see the notes after them.", "values": {"formation_energy_eV_per_atom": -0.788, "energy_above_hull_meV_per_atom": 0, "cohesive_energy_eV_per_atom": 4.45, "band_gap_eV": 0.0, "states_at_fermi_level_per_eV_per_atom": 0.38, "unenhanced_sommerfeld_coefficient_mJ_per_K2_per_mol_of_atoms": 0.9, "density_g_per_cm3": 6.72, "volume_Å3_per_atom": 20.31, "magnetic_order": "none", "dimensions_of_bonding": 3, "is_polar": false, "nearest_neighbours_Å": {"Pd–Si": 2.36, "Sr–Pd": 3.17}, "neighbours": {"Sr": "10 Pd (4 at 3.17, 4 at 3.38 and 2 at 3.42 Å) and 4 Si at 3.37 Å [1 more Si at 3.83 Å]", "Pd1": "1 Si at 2.36 Å, 2 Pd at 2.74 Å and 6 Sr (4 at 3.17 and 2 at 3.38 Å)", "Pd2": "4 Si (2 at 2.45 and 2 at 2.46 Å), 4 Pd at 3.04 Å and 4 Sr (2 at 3.38 and 2 at 3.42 Å)", "Si": "5 Pd (1 at 2.36, 2 at 2.45 and 2 at 2.46 Å) and 4 Sr at 3.37 Å [1 more Sr at 3.83 Å]"}, "shortest_distances_of_other_pairs_Å": {"Si–Si": 3.86}, "lowest_mixture_of_other_formulas": [{"formula": "SrPd3Si", "space_group": "P4mm", "share_of_atoms": 0.625, "formation_energy_eV_per_atom": -0.775, "structure_is_by_analogy": true}, {"formula": "SrPdSi", "space_group": "P2_13", "share_of_atoms": 0.375, "formation_energy_eV_per_atom": -0.807, "structure_is_from": "the Materials Project"}], "energy_above_that_mixture_meV_per_atom": -1}, "structure": {"cell": {"a": 4.306, "b": 17.585, "c": 4.291}, "sites": [["Sr", "4c", 0, 0.0999, 0.25], ["Pd", "4c", 0, 0.4517, 0.25], ["Pd", "4c", 0, 0.7513, 0.25], ["Si", "4c", 0, 0.3176, 0.25]], "relaxed_in": "r²SCAN", "before_relaxation": {"source": "a guess, made by putting other elements into another crystal's structure, and relaxing or resizing it with learned potentials", "space_group": "Cmcm", "cell": {"a": 4.324, "b": 17.446, "c": 4.317}, "sites": [["Sr", "4c", 0, 0.1007, 0.25], ["Pd", "4c", 0, 0.452, 0.25], ["Pd", "4c", 0, 0.7506, 0.25], ["Si", "4c", 0, 0.3176, 0.25]]}}, "notes_on_the_results": {"notes": ["Learned potentials relaxed some other structures of this formula and put them higher, and DFT didn't calculate them, so one may still be lower. The nearest is in space group Pmmn, and is estimated to lie about 15 meV per atom higher.", "The relaxed crystal is itself among the listed phases, one built by analogy with a form of LaPd₂Si.", "No lower state came from starting with parallel or opposed spins."]}, "run_times": {"relaxation_and_ground_state": ["The learned potential PET-MAD, first guess at the structure, which DFT may not use (8 atoms): 15 s on 4 vCPUs (AMD EPYC).", "r²SCAN single point, 9 runs (8 atoms): from 8 s (216 k-points, light settings) to 18 s (512 k-points) on 4 vCPUs (AMD EPYC), summing to 1.9 min.", "r²SCAN single point, 4 runs (16 atoms, spin-polarised, light settings): from 12 s (100 k-points) to 17 s (98 k-points) on 16 vCPUs (AMD EPYC), summing to 58 s.", "r²SCAN relaxation, 2 runs (8 atoms, 5 steps): 10 s (280 k-points) and 12 s (512 k-points) on 16 vCPUs.", "r²SCAN single point with band energies (8 atoms, 270 k-points, bands at 238 k-points): 6 s on 16 vCPUs (AMD EPYC).", "Together these used 32 vCPU-minutes."]}}